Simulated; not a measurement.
{"formula": "K4AcNp3O12", "space_group": "C2/m", "property": "relaxed structure and formation energy", "method": {"name": "r²SCAN+U (U = 1 eV on Np)", "program": "dft", "known_error": "On 18 oxides and halides of Np and Pu in our tests, each left out of the fit of its elements' energies, it missed measured formation enthalpies by 0.04 eV per atom on average, but, partly against estimated enthalpies, it put some halides 0.05 to 0.27 too low."}, "notes": ["A learned potential took the relaxation's first steps, and DFT finished it. No distortion of lower symmetry was looked for, except any that an order of spins or orbitals brings, so the crystal may be unstable against one.", "The values with spin–orbit coupling rest on a further run, with no atom moved and the spins started along c. All the others leave it out.", "The hull is built from a list of measured and predicted phases of these elements, in the same method. Most of those were relaxed by a learned potential and then loosely by DFT, which in a few left the potential's cell as it was.", "The energies of the metals with a U, and of O₂, F₂ and Cl₂, each have a shift that is fitted to measured formation enthalpies.", "A label such as K1 counts that element's sites, in the structure's order.", "The formation energy is relative to bcc K, fcc Ac, Np's fitted energy and O₂'s fitted energy.", "Our list of phases has no other structure of this formula, so none was compared.", "The moments on neptunium are the spins alone, without the orbital moment, which opposes the spin and is usually as large or larger. The real moments on neptunium, and their order, may be quite different, or they may vanish.", "Actinium and neptunium have no stable isotopes, so this crystal is radioactive.", "The formation energy isn't corrected for spin–orbit coupling.", "In our tests on NpO₂ and PuO₂, the gap in r²SCAN+U was 0.9 to 1.4 eV too narrow (against the measured gaps in McCleskey et al., J. Appl. Phys. 113, 013515, 2013).", "With spin–orbit coupling a gap in r²SCAN+U is usually too narrow, so it needn't be nearer the real one than the gap without.", "r²SCAN+U can choose the wrong magnetic order, or give one to a crystal that really has none.", "With a U, an order of the f orbitals can distort a crystal far more than it really does."], "caution": "Some of these results are doubtful; see the notes after them.", "structure": {"cell": {"a": 8.676, "b": 12.355, "c": 7.545, "beta": 125.06}, "sites": [["K", "2a", 0, 0, 0], ["K", "2b", 0, 0.5, 0], ["K", "4f", 0.25, 0.25, 0.5], ["Ac", "2c", 0, 0, 0.5], ["Np", "2d", 0, 0.5, 0.5], ["Np", "4e", 0.25, 0.25, 0], ["O", "4g", 0, 0.2295, 0], ["O", "4i", 0.2562, 0, 0.4557], ["O", "8j", 0.1102, 0.3692, 0.7605], ["O", "8j", 0.1591, 0.1382, 0.7743]], "relaxed_in": "r²SCAN+U (U = 1 eV on Np)", "before_relaxation": {"source": "a calculated one from the Alexandria database", "space_group": "Im-3m", "cell": {"a": 8.786}, "sites": [["K", "8c", 0.25, 0.25, 0.25], ["Ac", "2a", 0, 0, 0], ["Np", "6b", 0, 0.5, 0.5], ["O", "12d", 0.25, 0, 0.5], ["O", "12e", 0.2754, 0, 0]]}}, "values": {"formation_energy_eV_per_atom": -2.906, "energy_above_hull_meV_per_atom": 35, "band_gap_eV": 1.76, "density_g_per_cm3": 6.45, "volume_Å3_per_atom": 16.55, "magnetic_order": "antiferromagnetic", "kind_of_order_is_decided_in_this_method": true, "net_moment_μB_per_formula_unit": 0.0, "band_gap_with_spin_orbit_eV": 1.34, "dimensions_of_bonding": 3, "is_polar": false, "nearest_neighbours_Å": {"Np–O": 1.94, "Ac–O": 2.41, "K–O": 2.83}, "neighbours": {"K1": "12 O (4 at 2.83 to 2.84 and 8 at 3.21 to 3.23 Å) [KO₁₂ cuboctahedron]", "K2": "12 O (8 at 2.96, 2 at 3.34 and 2 at 3.37 Å) [KO₁₂ cuboctahedron]", "K3": "12 O at 2.95 to 3.22 Å [KO₁₂ cuboctahedron]", "Ac": "6 O (4 at 2.41 and 2 at 2.43 Å) [AcO₆ octahedron]", "Np1": "6 O (2 at 1.94 and 4 at 2.29 Å, the nearest two 180° apart) [NpO₆ octahedron, uneven bonds]", "Np2": "6 O (2 at 1.97, 2 at 2.09 and 2 at 2.18 Å) [NpO₆ octahedron, uneven bonds]", "O1 and O3": "2 Np at 2.09 to 2.29 Å (167 to 171° apart) and 4 K at 2.84 to 3.34 Å", "O2 and O4": "1 Np at 1.94 to 1.97 Å, 1 Ac at 2.41 to 2.43 Å and 4 K at 2.83 to 3.37 Å"}, "shortest_distances_of_other_pairs_Å": {"K–Ac": 3.77, "K–Np": 3.77}, "lowest_mixture_of_other_formulas": [{"formula": "K2NpO4", "space_group": "I4/mmm", "share_of_atoms": 0.7, "formation_energy_eV_per_atom": -2.67, "structure_is_from": "the Materials Project"}, {"formula": "AcNpO4", "space_group": "C2/c", "share_of_atoms": 0.3, "formation_energy_eV_per_atom": -3.576, "structure_is_from": "our own calculations"}], "energy_above_that_mixture_meV_per_atom": 35}, "notes_on_the_results": {"notes": ["The crystal's relaxation began in space group Im-3m with 20 atoms in the primitive cell, and didn't keep that symmetry.", "Through its 6 O, Ac shares corners with 6 Np. Through its 6 O, each Np shares corners with 2 Ac and 4 Np (Np–O–Np 167 to 171°). That count leaves out K.", "Occupations of the f shells' natural orbitals, out of 1 for each spin, with U = 1 eV on Np: Np2, majority 1.00, 0.45, 0.35, 0.29, 0.15, 0.13, 0.12 and minority 0.34, 0.25, 0.19, 0.14, 0.13, 0.11, 0.00; Np1, majority 0.99, 0.98, 0.46, 0.18 × 2, 0.08, 0.07 and minority 0.32, 0.15 × 2, 0.08 × 2, 0.04, 0.00. These 5f orbitals are found without spin–orbit coupling, which would mix them, so the real states are combinations of them.", "The electrons with a U may settle in several states, and this is the lowest that a search found in this cell. The orbitals with a U have less symmetry than the starting structure, and the atoms were free to follow.", "Whether the band gap is direct is left open, since the calculated cell, of 40 atoms, is nearly 8 copies of a smaller one, whose bands it folds together.", "Its band edges weren't searched for again with spin–orbit coupling, so its gap with that may be too wide."]}, "run_times": {"relaxation_and_ground_state": ["The learned potential PET-OMat, first guess at the structure, which DFT may not use (20 atoms): 8 s on 4 vCPUs (AMD EPYC).", "r²SCAN+U single point, 7 runs (20 atoms): from 16 s to 66 s (both of those: 3×3×3 k-mesh, spin-polarised) on 4 vCPUs (AMD EPYC), summing to 3.9 min.", "r²SCAN+U single point, 36 runs: from 8 s (20 atoms, 3×3×3 k-mesh, spin-polarised, light settings) to 3.2 min (40 atoms, 54 k-points, spin-polarised) on 16 vCPUs, summing to 23 min.", "r²SCAN+U search for the lowest filling of the orbitals, 3 runs (spin-polarised, light settings): from 37 s (40 atoms, 4 k-points) to 3.8 min (20 atoms, 2×2×2 k-mesh) on 4 vCPUs (AMD EPYC), summing to 7.6 min.", "r²SCAN+U relaxation, 12 runs (spin-polarised): from 28 s (20 atoms, 5×5×5 k-mesh, 2 steps) to 24 min (20 atoms, 4×4×4 k-mesh, 26 steps) on 16 vCPUs, summing to 61 min.", "r²SCAN+U single point with band energies, 3 runs (40 atoms, spin-polarised): from 45 s (54 k-points, bands at 10 k-points) to 72 s (54 k-points, bands at 48 k-points) on 16 vCPUs, summing to 3.0 min.", "r²SCAN+U+SOC single point with band energies (40 atoms, 12 k-points, bands at 9 k-points): 7.1 min on 16 vCPUs (AMD EPYC).", "Together these used 26 vCPU-hours."]}}